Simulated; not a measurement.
{"formula": "CaP3", "space_group": "P-1", "property": "Seebeck coefficient against doping and temperature", "of": {"carriers": "electrons"}, "method": {"name": "Boltzmann equation at a constant relaxation time, on r²SCAN's bands with spin–orbit coupling", "program": "The DFT code and BoltzTraP2 26.3.1", "known_error": "In our tests on six undoped semimetals at 300 K, it had the wrong sign in four, and missed the measured coefficients by 9 to 177 μV/K. In later tests with the DFT code on ScAs and WSi₂, whose bands overlap by over 1 eV, it had the right signs, and missed their small coefficients by up to 7 μV/K. In our tests on 18 doped crystals with gaps under 1 eV in r²SCAN, it missed 76 measured coefficients by 24 μV/K in the median, and nine in ten by under 100."}, "notes": ["BoltzTraP2 interpolated the bands from 618 k-points that symmetry leaves distinct, and misses further points near the edges by about 1 meV.", "Each mass is that of one parabolic band with as many electrons and the same conductivity or Seebeck coefficient. Those are of the electrons alone, and count the undoped crystal's own among them.", "The values without an axis are for grains of all orientations side by side. In so low a symmetry the axes are the conductivity's principal ones, which are found anew at each doping and temperature.", "While one sign of carrier conducts, the coefficient depends on how the relaxation time changes with energy, and not on its length. The second set of values has scattering in proportion to the density of states, which in doped crystals missed measurements by more, nearly always falling short, and sometimes had the wrong sign.", "Doping only moves the Fermi level in the static crystal's bands, which is crude at 10²¹ per cm³. Phonon drag and polarons are left out, and whether the crystal can be so doped or so heated isn't calculated."], "caution": "Some of these results are doubtful; see the notes after them.", "values": {"net_doping_per_cm3": [1e+18, 1e+19, 1e+20, 1e+21], "seebeck_coefficient_microvolt_per_K": {"300 K": [-12, -90, -37, null], "600 K": [-4, -54, -74, null], "900 K": [-9, -34, -103, null]}, "seebeck_coefficient_with_scattering_by_density_of_states_microvolt_per_K": {"300 K": [-91, -57, -14, null], "600 K": [-81, -75, -28, null], "900 K": [-77, -75, -41, null]}, "seebeck_coefficient_by_axis_microvolt_per_K": {"best conducting": {"300 K": [59, -57, -41, null], "600 K": [103, 35, -82, null], "900 K": [117, 79, -118, null]}, "second": {"300 K": [-106, -118, -38, null], "600 K": [-110, -126, -74, null], "900 K": [-124, -126, -103, null]}, "third": {"300 K": [-130, -117, -29, null], "600 K": [-125, -122, -58, null], "900 K": [-112, -111, -72, null]}}, "conductivity_over_relaxation_time_1e18_per_ohm_m_s": {"300 K": [0.8, 1.4, 9.3, null], "600 K": [2.2, 2.4, 9.2, null], "900 K": [4.1, 4.3, 9.2, null]}, "conductivity_over_relaxation_time_by_axis_1e18_per_ohm_m_s": {"best conducting": {"300 K": [1.4, 1.9, 13, null], "600 K": [3.4, 3.2, 13, null], "900 K": [5.8, 5.5, 13, null]}, "second": {"300 K": [0.57, 1.4, 9.0, null], "600 K": [1.9, 2.4, 8.9, null], "900 K": [3.8, 4.2, 8.8, null]}, "third": {"300 K": [0.41, 1.0, 6.1, null], "600 K": [1.4, 1.7, 6.0, null], "900 K": [2.8, 3.1, 6.2, null]}}, "undoped_seebeck_coefficient_microvolt_per_K": {"300 K": 11, "600 K": 2, "900 K": -6}, "undoped_seebeck_coefficient_with_scattering_by_density_of_states_microvolt_per_K": {"300 K": -92, "600 K": -81, "900 K": -78}, "undoped_seebeck_coefficient_by_axis_microvolt_per_K": {"best conducting": {"300 K": 82, "600 K": 109, "900 K": 120}, "second": {"300 K": -86, "600 K": -105, "900 K": -123}, "third": {"300 K": -127, "600 K": -125, "900 K": -112}}, "undoped_conductivity_over_relaxation_time_1e18_per_ohm_m_s": {"300 K": 0.79, "600 K": 2.2, "900 K": 4.1}, "undoped_conductivity_over_relaxation_time_by_axis_1e18_per_ohm_m_s": {"best conducting": {"300 K": 1.5, "600 K": 3.4, "900 K": 5.8}, "second": {"300 K": 0.53, "600 K": 1.8, "900 K": 3.8}, "third": {"300 K": 0.38, "600 K": 1.3, "900 K": 2.8}}, "undoped_carriers_of_each_sign_per_cm3": {"300 K": 3.3e+18, "600 K": 1.2e+19, "900 K": 2.6e+19}, "fermi_level_above_the_conduction_band_bottom_eV": {"300 K": [0.03, 0.08, 0.31, null], "600 K": [0.06, 0.08, 0.3, null], "900 K": [0.09, 0.11, 0.28, null]}, "conductivity_mass_in_electron_masses": {"300 K": [0.19, 0.21, 0.3, null], "600 K": [0.24, 0.24, 0.31, null], "900 K": [0.27, 0.28, 0.32, null]}, "seebeck_mass_in_electron_masses": {"300 K": [0.18, 0.19, 0.27, null], "600 K": [0.21, 0.21, 0.28, null], "900 K": [0.25, 0.25, 0.3, null]}, "highest_power_factor_over_relaxation_time_1e10_W_per_m_K2_s": {"300 K": 1.4, "600 K": 6.8, "900 K": 16}, "doping_at_that_power_factor_per_cm3": {"300 K": 3e+20, "600 K": 3e+20, "900 K": 3e+20}, "seebeck_coefficient_at_that_power_factor_microvolt_per_K": {"300 K": -27, "600 K": -57, "900 K": -85}, "with_a_coefficient_of_at_least_100_microvolt_per_K": {"highest_power_factor_over_relaxation_time_1e10_W_per_m_K2_s": {"900 K": 11}, "doping_at_that_power_factor_per_cm3": {"900 K": 1e+20}, "seebeck_coefficient_at_that_power_factor_microvolt_per_K": {"900 K": -100}}, "gap_of_these_bands_eV": 0.01}, "structure": {"cell": {"a": 5.592, "b": 5.658, "c": 5.682, "alpha": 69.72, "beta": 79.83, "gamma": 75.07}, "sites": [["Ca", "2i", 0.1775, 0.1404, 0.1447], ["P", "2i", 0.0993, 0.2999, 0.5967], ["P", "2i", 0.3729, 0.675, 0.8933], ["P", "2i", 0.4936, 0.3036, 0.4994]], "relaxed_in": "r²SCAN", "starting_structure": "a calculated one from the Materials Project"}, "ground_state": {"method": "r²SCAN", "program": "dft", "energy_above_hull_meV_per_atom": 0, "magnetic_order": "none"}, "notes_on_the_results": {"notes": ["The undoped crystal's own electrons and holes change the coefficient by 10 μV/K or more up to 10¹⁹ per cm³ at 300 K, up to 10¹⁹ at 600 K and up to 10²⁰ at 900 K, and the second set's often at heavier doping and lower temperature too. Those values hang on the gap, and on giving electrons and holes the same relaxation time. r²SCAN usually makes a gap too narrow. HSE06 gives these bands a gap of 0.33 eV.", "The bands have a gap of 0.01 eV, against a gap or overlap of under 0.05 eV without spin–orbit coupling. A narrow gap or an overlap can change much with the method, and these results with it.", "Within 0.3 eV of their bottom, the conduction bands have minima at the zone-boundary point k = (0, 0.5, 0) (one valley). Here k is in the reciprocal axes of the conventional cell. Valleys with a barrier of under 15 meV between them count as one.", "If the real crystal has a gap, even HSE06 may leave it too narrow or closed, since the structure was relaxed without one, which can move the bonds that set it.", "The undoped values hang on the gap, and the coefficient above all on the assumption that electrons and holes have the same relaxation time. At 300 and 600 K the two sets disagree even in its sign, so the bands alone don't settle it.", "A null Seebeck coefficient at one doping is where the Fermi level would lie over 0.5 eV beyond the gap, which wasn't calculated.", "The highest power factor is sought among the dopings of 10¹⁷ to 10²¹ per cm³ that give the coefficient the carriers' own sign, and leave the Fermi level within 0.5 eV of the gap. At 300, 600 and 900 K it is still rising at one of those limits. At 300, 600 and 900 K its coefficient is under 100 μV/K in size, so the carriers' own conduction of heat would leave a poor thermoelectric.", "The remaining notes are on the crystal's structure and ground state.", "The ground state's bands, in r²SCAN, touch or overlap only slightly, and that functional can close a real gap."]}, "run_times": {"this_property": ["r²SCAN+SOC single point with band energies, 3 runs (8 atoms, 120 k-points): from 19 s (bands at 127 k-points) to 40 s (bands at 261 k-points) on 16 vCPUs (AMD EPYC), summing to 92 s.", "BoltzTraP2, band interpolation and Boltzmann transport (8 atoms, 4 bands, 618 irreducible k-points): 8 s on 4 vCPUs (Intel Xeon).", "BoltzTraP2, band interpolation and search for valleys (8 atoms, 4 bands, 618 irreducible k-points): 7 s on 4 vCPUs (Intel Xeon).", "Together these used 26 vCPU-minutes."]}}